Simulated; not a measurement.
{"formula": "Cu2TeS3", "space_group": "Cc", "property": "refractive index and optical absorption", "method": {"name": "r²SCAN by independent particles, moved to HSE06's gap, without excitons, local fields, phonons or spin–orbit coupling", "program": "dft", "known_error": "In our tests on 54 crystals with direct gaps over 1.2 eV, it missed the refractive index measured below the gap by 3% on average, while Abbe numbers were about a quarter too high, and absorption near the edge was often only half the measured."}, "notes": ["Local fields, which are strong in a molecule or a molecular ion, would lower the index most along its bonds, and can halve the birefringence. If p, d or f levels of Te form a band edge, spin–orbit coupling mixes them, which can brighten a weak or forbidden transition, though not one that parity forbids, and can shrink the spread between polarisations.", "The onsets share the error of HSE06's gap. In our tests on 80 compounds of Cu or Ag, HSE06 missed the measured gap by 0.35 eV on average, and was usually too narrow.", "Coordinates of k are in the reciprocal axes of the conventional cell.", "The remaining notes are on the crystal's structure and ground state.", "r²SCAN puts Cu's and Ag's filled d levels too high, so such a compound's gap is typically 0.6 to 1.1 eV too narrow, and can close."], "caution": "Some of these results are doubtful; see the notes after them.", "structure": {"cell": {"a": 6.412, "b": 10.98, "c": 7.232, "beta": 108.11}, "sites": [["Cu", "4a", 0, 0.0588, 0], ["Cu", "4a", 0.0409, 0.2603, 0.5118], ["Te", "4a", 0.0145, 0.3691, 0.975], ["S", "4a", 0.3651, 0.058, 0.04], ["S", "4a", 0.4012, 0.3977, 0.1589], ["S", "4a", 0.4087, 0.281, 0.6783]], "relaxed_in": "r²SCAN", "starting_structure": "a calculated one from the Alexandria database"}, "values": {"refractive_index_at_long_wavelengths": 3.2, "electronic_permittivity": 10.3, "refractive_index_at_589_nm": 4.2, "refractive_index_at_589_nm_by_polarisation": {"at 13° from c": 3.79, "along b": 4.36, "at 31° from a": 4.43}, "birefringence_at_long_wavelengths": 0.328, "birefringence_at_589_nm": 0.647, "abbe_number": null, "onset_of_direct_absorption_at_1_per_μm_eV": 1.92, "onset_above_band_gap_eV": 0.37, "onset_of_direct_absorption_at_10_per_μm_eV": 2.07, "direct_absorption_at_589_nm_per_μm": 12, "efficiency_of_an_ideal_solar_cell_0.5_μm_thick_by_direct_absorption_percent": 18.9}, "ground_state": {"method": "r²SCAN", "program": "dft", "energy_above_hull_meV_per_atom": 57, "magnetic_order": "none"}, "notes_on_the_results": {"notes": ["Every transition is moved up by 0.79 eV, which makes the least direct gap 1.90 eV, as in HSE06. The band gap in HSE06 is 1.55 eV, and without phonons nothing is absorbed between the two.", "The transition across r²SCAN's least direct gap, at a point near k = (0.37, 1, −0.3), is weak: its Kane energy 2|p|²/m is 0.10 eV, as a mean over polarisations. The first transition at that point whose mean Kane energy is 1 eV or more lies 1.48 eV higher.", "Some polarisation reaches 1 per μm at 1.90 eV, and at 2.00 eV all of them do, a spread of 0.10 eV. The first polarisation lies along a and the last nearly perpendicular to the ab plane, 88° apart.", "Up to 9 eV, the mean ε₂, smoothed, has peaks of 15 at 3.5 eV and 8.2 at 6.9 eV.", "Light of 589 nm lies above the direct gap, so the index there is the real part of a complex one, which we haven't tested and which can change fast with the wavelength. The mean index rises by 0.0888 from 656 to 486 nm, for an Abbe number of 36.0, which doesn't count, since the crystal absorbs at or near those wavelengths.", "Sunlight (AM1.5G) offers 27.3 mA/cm² above the band gap of 1.55 eV, of which a film 500 nm thick on a mirror, with no reflection at its front, absorbs 16.6 by direct transitions. With only the radiative loss of a perfect absorber with that gap, a film's efficiency would be 18.9%. With so indirect a gap a real film also absorbs with a phonon's help, as silicon does, and could be far more efficient.", "Spin–orbit coupling, which is left out, narrows the least direct gap by 0.08 eV, and may move the onsets by as much."]}, "run_times": {"this_property": ["HSE06 single point with band energies (12 atoms, 63 k-points, bands at 10 k-points): 61 s on 16 vCPUs (AMD EPYC).", "r²SCAN single point with independent-particle optics, 2 runs (12 atoms, 180 k-points): 65 s (1 k-point for the optics, 18 empty bands) and 16 min (47 empty bands) on 4 vCPUs (AMD EPYC).", "Together these used 84 vCPU-minutes."]}}